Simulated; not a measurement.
{"formula": "Ba2Au7Ga12", "space_group": "P-3", "property": "orbital make-up of the electronic states", "method": {"name": "r²SCAN, with Löwdin's projections of the states", "program": "our DFT code", "known_error": "In our tests on 61 crystals, our DFT code and VASP agreed within 0.05 eV on a centre and 1 point on a share nine times in ten, but another choice of orbitals often changes a share by 10 to 60% of itself, and typically moves a centre by 0.1 eV, or by 0.3 for an early metal's d and 0.7 for a metal's p."}, "notes": ["Our DFT code projects the states on free atoms' orbitals, made orthogonal by Löwdin's method, and our own script averages over energy, so counts and shares are approximate.", "A shell's centre is the mean energy of the middle 80% of its filled states, over all its element's atoms, and its marks are the means around their 10% and 90% points. Its count includes its share of the bonds, so a formally empty shell has one too.", "Energies are from the Fermi level, and states are counted down to −12 eV, or −17 for Ba 5p, Ga 4s and Ga 4p. A shell may have gaps between its marks, so its centre is a mean and needn't be a level. Weight in a distant band can pull a mark far out, and the centre too.", "Densities of states are of both spins, and are converged to about 5%, except beside narrow peaks and in dips. Those at the Fermi level are averaged over about 0.1 eV, so beside a steep edge they take in its tail.", "The rest of the states lies in shells that aren't named, such as most elements' outer s, or in no orbital, as between the atoms. Most metals' empty p shells aren't projected on, so their neighbours' counts and shares take in part of that weight.", "The empty d shell of Ba is projected on for the shares, and not for the counts.", "The d shell of Ba is wide enough to take in part of the neighbours' states, so its weight at the Fermi level can be too high.", "These states are calculated without spin–orbit coupling, which would split Au 5d and Ba 5p."], "structure": {"cell": {"a": 10.485, "c": 4.458}, "sites": [["Ba", "2d", "1/3", "2/3", 0.2453], ["Au", "1a", 0, 0, 0], ["Au", "6g", 0.0893, 0.398, 0.7265], ["Ga", "6g", 0.0689, 0.6378, 0.7651], ["Ga", "6g", 0.128, 0.2611, 0.2399]], "relaxed_in": "r²SCAN", "starting_structure": "a calculated one from the Alexandria database"}, "values": {"filled_shells": {"Ba 5p": {"electrons_per_atom": 5.9, "centre_eV": -13.6, "lower_mark_eV": -13.7, "upper_mark_eV": -12.3}, "Au 5d": {"electrons_per_atom": 9.5, "centre_eV": -5.29, "lower_mark_eV": -6.5, "upper_mark_eV": -3.9}, "Ga 4s": {"electrons_per_atom": 1.3, "centre_eV": -6.03, "lower_mark_eV": -9.5, "upper_mark_eV": -1.4}, "Ga 4p": {"electrons_per_atom": 2.2, "centre_eV": -3.68, "lower_mark_eV": -8.4, "upper_mark_eV": -0.5}}, "states_at_the_fermi_level_per_eV_per_atom": 0.37, "mean_states_per_eV_per_atom_in_ranges_from_the_fermi_level": {"−1.5 to 0 eV": 0.37, "−0.3 to 0 eV": 0.37, "0 to 0.3 eV": 0.35, "0 to 1.5 eV": 0.32}, "shares_at_the_fermi_level_percent": {"Ga 4p": 58, "Ga 4s": 14, "Ba 5d": 10, "Au 5d": 9, "the rest": 9}, "states_at_the_fermi_level_per_eV_per_atom_of_its_element": {"Ba 5d": 0.38, "Au 5d": 0.095, "Ga 4s": 0.094, "Ga 4p": 0.38}}, "ground_state": {"method": "r²SCAN", "program": "our DFT code", "energy_above_hull_meV_per_atom": 37, "magnetic_order": "none"}, "notes_on_the_results": {"notes": ["Within 1.5 eV of the Fermi level the density of states, per eV and atom and averaged over about 0.1 eV, is highest (0.43) at −0.50 eV. Within 1.5 eV of the Fermi level it is lowest (0.26) at +1.10 eV."]}, "run_times": {"this_property": ["Our DFT code, r²SCAN single point with density of states, 2 runs (21 atoms, 128 k-points, 960-point k-mesh for the density of states): 63 s to 2.6 min each on 16 vCPUs.", "Of these, the runs added for the analysis of the shells (methods run: r²SCAN) used 42 vCPU-minutes.", "Of these, the runs added for the analysis of the Fermi level (methods run: r²SCAN) used 17 vCPU-minutes.", "A calculation may also rest on runs that weren't added for it."]}}